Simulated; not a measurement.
{"material": "amorphous B₀.₆Nb₀.₄O₁.₉ on InGaSb₂", "family": "amorphous insulators on silicon, germanium and other cubic channels", "design": {"channel": "InGaSb2", "host": "B", "guest": "Nb", "share": 0.4, "nitrogen": 0}, "what": "one cell of amorphous B₀.₆Nb₀.₄O₁.₉", "formula": "Nb16B24O76", "method": "Quenched from the melt with the learned potential PET-MAD, which also gave the vibrations, and relaxed with its cell in r²SCAN (our DFT code). The gap with vibrations is from one snapshot, so its difference from the gap at rest is noisy. A gap is at Γ. It passes over one filled level for every 20 anions, and up to as many empty ones that are spread over fewer than ten atoms. The optical permittivity is from r²SCAN in VASP.", "check_against_measurements": {"summary": "This method failed its check, against internal photoemission from one group on 12 channels and photoemission from seven groups on silicon. Between channels, a change in the insulator's conduction edge over the channel's valence edge was 0.68 eV off (root mean square), where 0.5 was allowed and predicting no change gives 0.70. A change of insulator was 0.69 eV off for electrons, against 0.64, and 0.87 for holes, against 0.92. Without silica, both were about twice as far off as predicting no change. Against internal photoemission, the conduction edges of insulators other than silica lay 0.5 eV too low on silicon, on average, and 0.5 eV too high on germanium. Barriers for holes were 0.7 eV too high on average, and Al₂O₃'s and HfO₂'s on silicon 0.9 to 2.3 eV too high. Nine of the alloy channels weren't compared, SiGe among them. The channel's gap, which the barrier for electrons subtracts, is unchecked, as are the density, the permittivity and the bonds.", "properties": {}}, "caveats": ["By our own rule, a cell is partly crystallised if its cations' strongest Bragg peak is over half a perfect crystal's. Glassy ones have 0.15 to 0.4 of it, and some lie between.", "The hybrid's gaps of these glasses can miss those of real films by about 2 eV either way. Silica's is 9.9 eV against a measured 8.9 (Afanas'ev and Stesmans, 2000)."], "quench_ps": 14.7, "partly_crystallised": false, "density_g_cm3": 2.74, "optical_permittivity_zz": 2.886, "gap_ev": {"r2scan": 3.607, "hse06": 4.673, "dielectric_dependent_pbe0": 6.343, "dielectric_dependent_pbe0_with_vibrations": 5.66}, "cations": {"B": {"anions_around": 3.125, "median_bond_angstrom": 1.374}, "Nb": {"anions_around": 5.75, "median_bond_angstrom": 1.951}}, "largest_force_left_ev_angstrom": 0.04, "structure_from_learned_potential": {"lattice_angstrom": [[12.102, 0.0, 0.0], [0.0, 12.102, 0.0], [0.0, 0.0, 12.102]], "sites_fractional": [["O", 0.2658, 0.9431, 0.3487], ["B", 0.2103, 0.55, 0.6864], ["O", 0.1627, 0.0813, 0.435], ["O", 0.6265, 0.9886, 0.4417], ["B", 0.6116, 0.8771, 0.0225], ["O", 0.2587, 0.1608, 0.8876], ["Nb", 0.6453, 0.6268, 0.0291], ["O", 0.3998, 0.0759, 0.6764], ["Nb", 0.5152, 0.0334, 0.5438], ["O", 0.0391, 0.2271, 0.4758], ["O", 0.1944, 0.271, 0.082], ["B", 0.6179, 0.5311, 0.3814], ["O", 0.9602, 0.197, 0.7596], ["Nb", 0.4959, 0.402, 0.1993], ["O", 0.8502, 0.7777, 0.2435], ["O", 0.7177, 0.5834, 0.3903], ["B", 0.7276, 0.0882, 0.6249], ["Nb", 0.3959, 0.2521, 0.4456], ["O", 0.0271, 0.793, 0.0883], ["Nb", 0.8566, 0.3032, 0.698], ["O", 0.9594, 0.9301, 0.2566], ["O", 0.5218, 0.1873, 0.5145], ["O", 0.3536, 0.8477, 0.183], ["O", 0.524, 0.5772, 0.4152], ["O", 0.9602, 0.4651, 0.4094], ["Nb", 0.902, 0.4532, 0.0927], ["O", 0.2238, 0.4553, 0.0067], ["O", 0.2768, 0.473, 0.6361], ["Nb", 0.7845, 0.627, 0.2533], ["O", 0.233, 0.2624, 0.4461], ["O", 0.015, 0.2889, 0.2724], ["Nb", 0.3515, 0.9123, 0.0434], ["O", 0.498, 0.8726, 0.0172], ["O", 0.2812, 0.7902, 0.4907], ["O", 0.3471, 0.5676, 0.915], ["O", 0.2103, 0.8394, 0.0161], ["O", 0.7856, 0.2955, 0.3398], ["B", 0.4748, 0.3907, 0.8519], ["Nb", 0.0107, 0.7327, 0.2428], ["O", 0.3616, 0.0829, 0.4448], ["O", 0.8498, 0.3269, 0.5491], ["B", 0.7834, 0.4705, 0.8744], ["B", 0.5659, 0.2357, 0.9382], ["O", 0.0567, 0.4018, 0.0859], ["B", 0.4564, 0.5768, 0.8831], ["B", 0.9884, 0.0288, 0.2102], ["Nb", 0.0162, 0.2133, 0.1361], ["O", 0.9738, 0.5934, 0.1888], ["O", 0.0502, 0.8299, 0.5992], ["O", 0.808, 0.9236, 0.3857], ["O", 0.9224, 0.6541, 0.3781], ["B", 0.3109, 0.4642, 0.9378], ["O", 0.5198, 0.6538, 0.9299], ["O", 0.8764, 0.3021, 0.098], ["Nb", 0.338, 0.1978, 0.0149], ["B", 0.3395, 0.4732, 0.5415], ["O", 0.6564, 0.314, 0.1831], ["O", 0.7992, 0.4545, 0.2294], ["O", 0.4795, 0.1653, 0.9566], ["O", 0.1273, 0.3284, 0.8203], ["B", 0.9731, 0.5748, 0.4395], ["B", 0.7417, 0.9848, 0.4505], ["O", 0.8786, 0.4577, 0.9387], ["B", 0.8361, 0.9035, 0.2738], ["B", 0.7073, 0.0154, 0.1336], ["O", 0.692, 0.1239, 0.1661], ["O", 0.2134, 0.6595, 0.6647], ["O", 0.4089, 0.3838, 0.5276], ["O", 0.3698, 0.371, 0.9006], ["O", 0.285, 0.8822, 0.6605], ["O", 0.6711, 0.7826, 0.0123], ["O", 0.6562, 0.2367, 0.0042], ["O", 0.1198, 0.7482, 0.3687], ["B", 0.1386, 0.7922, 0.0866], ["B", 0.1448, 0.1921, 0.4532], ["O", 0.7063, 0.5448, 0.905], ["O", 0.6224, 0.4281, 0.325], ["O", 0.1367, 0.5138, 0.7642], ["O", 0.4984, 0.4942, 0.8156], ["O", 0.4072, 0.4929, 0.2802], ["B", 0.6722, 0.2201, 0.1161], ["O", 0.7604, 0.1761, 0.6854], ["B", 0.2634, 0.0364, 0.4089], ["B", 0.1629, 0.3772, 0.0573], ["O", 0.6499, 0.6672, 0.1978], ["B", 0.0814, 0.416, 0.7626], ["O", 0.1761, 0.7379, 0.1837], ["B", 0.4117, 0.5733, 0.376], ["O", 0.6278, 0.0373, 0.6512], ["O", 0.0906, 0.074, 0.1895], ["O", 0.7718, 0.4045, 0.7833], ["O", 0.3428, 0.9471, 0.883], ["Nb", 0.1319, 0.7284, 0.5472], ["O", 0.0429, 0.5979, 0.5223], ["O", 0.908, 0.1042, 0.1769], ["Nb", 0.0901, 0.1778, 0.8384], ["O", 0.3323, 0.5516, 0.463], ["O", 0.4492, 0.276, 0.3093], ["O", 0.7615, 0.9426, 0.1953], ["O", 0.4416, 0.891, 0.5434], ["Nb", 0.927, 0.3177, 0.4057], ["O", 0.6547, 0.9801, 0.0394], ["O", 0.5564, 0.5029, 0.0939], ["B", 0.3394, 0.853, 0.5645], ["O", 0.5552, 0.3131, 0.8557], ["O", 0.0324, 0.1607, 0.9768], ["B", 0.7223, 0.3682, 0.2733], ["O", 0.143, 0.0598, 0.7459], ["O", 0.3759, 0.6795, 0.3272], ["O", 0.7863, 0.0487, 0.5357], ["Nb", 0.2761, 0.79, 0.3115], ["O", 0.798, 0.5878, 0.0855], ["O", 0.4126, 0.3154, 0.1026], ["Nb", 0.2922, 0.008, 0.7538], ["O", 0.9847, 0.4026, 0.71], ["O", 0.3302, 0.0621, 0.089]]}, "structure_after_r2scan": {"lattice_angstrom": [[12.143, 0.251, 0.247], [0.251, 12.04, -0.645], [0.247, -0.645, 12.325]], "sites_fractional": [["O", 0.2573, 0.9551, 0.3579], ["B", 0.1909, 0.5534, 0.676], ["O", 0.1696, 0.1219, 0.4325], ["O", 0.6249, 0.9946, 0.436], ["B", 0.6095, 0.8722, 0.0257], ["O", 0.2665, 0.1565, 0.8881], ["Nb", 0.6403, 0.623, 0.0454], ["O", 0.4026, 0.0704, 0.6819], ["Nb", 0.5088, 0.0431, 0.542], ["O", 0.063, 0.2907, 0.4695], ["O", 0.2081, 0.2666, 0.0943], ["B", 0.6072, 0.5575, 0.3832], ["O", 0.9635, 0.1883, 0.769], ["Nb", 0.5029, 0.3985, 0.2031], ["O", 0.8587, 0.7735, 0.2293], ["O", 0.7028, 0.6141, 0.3935], ["B", 0.7238, 0.0773, 0.6273], ["Nb", 0.4139, 0.267, 0.4393], ["O", 0.0344, 0.7655, 0.0772], ["Nb", 0.8614, 0.2811, 0.6999], ["O", 0.9613, 0.9316, 0.2404], ["O", 0.5163, 0.1992, 0.529], ["O", 0.347, 0.8552, 0.1804], ["O", 0.509, 0.6057, 0.4141], ["O", 0.9119, 0.4816, 0.438], ["Nb", 0.8979, 0.4426, 0.0964], ["O", 0.211, 0.4442, 0.0172], ["O", 0.2704, 0.4828, 0.6208], ["Nb", 0.7755, 0.6386, 0.2587], ["O", 0.2564, 0.2931, 0.4279], ["O", 0.9954, 0.2786, 0.2768], ["Nb", 0.349, 0.9042, 0.0428], ["O", 0.4977, 0.8704, 0.0121], ["O", 0.2729, 0.8018, 0.4828], ["O", 0.338, 0.557, 0.9454], ["O", 0.2134, 0.8271, 0.0113], ["O", 0.7797, 0.3162, 0.3481], ["B", 0.4795, 0.3772, 0.8739], ["Nb", 0.0174, 0.7196, 0.2295], ["O", 0.3667, 0.0991, 0.4394], ["O", 0.8524, 0.283, 0.549], ["B", 0.7841, 0.4562, 0.8837], ["B", 0.574, 0.2212, 0.9456], ["O", 0.0519, 0.376, 0.0948], ["B", 0.4481, 0.5657, 0.9148], ["B", 0.9902, 0.0205, 0.1882], ["Nb", 0.0188, 0.204, 0.1363], ["O", 0.9913, 0.5766, 0.1761], ["O", 0.0486, 0.8414, 0.5889], ["O", 0.8077, 0.9249, 0.3683], ["O", 0.9164, 0.6558, 0.3635], ["B", 0.3056, 0.453, 0.958], ["O", 0.5059, 0.646, 0.9652], ["O", 0.8721, 0.2947, 0.1008], ["Nb", 0.3472, 0.1883, 0.0152], ["B", 0.3371, 0.4928, 0.5306], ["O", 0.6659, 0.3195, 0.1867], ["O", 0.7998, 0.4642, 0.2376], ["O", 0.4896, 0.1496, 0.9508], ["O", 0.1326, 0.3255, 0.8044], ["B", 0.9563, 0.5854, 0.4333], ["B", 0.7389, 0.9831, 0.4427], ["O", 0.8755, 0.4372, 0.9444], ["B", 0.8416, 0.903, 0.2571], ["B", 0.7124, 0.0124, 0.1317], ["O", 0.7041, 0.1251, 0.168], ["O", 0.181, 0.6637, 0.6621], ["O", 0.4221, 0.4132, 0.5099], ["O", 0.373, 0.3585, 0.9191], ["O", 0.306, 0.8715, 0.6614], ["O", 0.6686, 0.7735, 0.0198], ["O", 0.6599, 0.2225, 0.0121], ["O", 0.1181, 0.7496, 0.3575], ["B", 0.1445, 0.7786, 0.0783], ["B", 0.1625, 0.2367, 0.4439], ["O", 0.705, 0.5354, 0.9187], ["O", 0.6198, 0.4487, 0.3285], ["O", 0.122, 0.5089, 0.7482], ["O", 0.4972, 0.4801, 0.8435], ["O", 0.4043, 0.4909, 0.2873], ["B", 0.6818, 0.2174, 0.1203], ["O", 0.764, 0.1587, 0.6972], ["B", 0.2659, 0.0588, 0.4096], ["B", 0.162, 0.3649, 0.0688], ["O", 0.6428, 0.6848, 0.2074], ["B", 0.0795, 0.406, 0.749], ["O", 0.181, 0.7382, 0.1753], ["B", 0.4009, 0.5869, 0.3742], ["O", 0.6192, 0.0406, 0.6463], ["O", 0.0925, 0.0675, 0.1816], ["O", 0.7734, 0.3909, 0.7875], ["O", 0.3437, 0.939, 0.8858], ["Nb", 0.1322, 0.7315, 0.5371], ["O", 0.0413, 0.6079, 0.4964], ["O", 0.9149, 0.0884, 0.1405], ["Nb", 0.0987, 0.1789, 0.8348], ["O", 0.3203, 0.5725, 0.4623], ["O", 0.4805, 0.2722, 0.3076], ["O", 0.7688, 0.9379, 0.1818], ["O", 0.4345, 0.9028, 0.5189], ["Nb", 0.9177, 0.3289, 0.4183], ["O", 0.6498, 0.9759, 0.0454], ["O", 0.5598, 0.4997, 0.1081], ["B", 0.3408, 0.8584, 0.5531], ["O", 0.5643, 0.3015, 0.8742], ["O", 0.0485, 0.1686, 0.9744], ["B", 0.7229, 0.3822, 0.2803], ["O", 0.1539, 0.0497, 0.7452], ["O", 0.3627, 0.6822, 0.3164], ["O", 0.784, 0.0344, 0.5354], ["Nb", 0.2679, 0.8, 0.3066], ["O", 0.7943, 0.5817, 0.0977], ["O", 0.4227, 0.3048, 0.1082], ["Nb", 0.3034, 0.0012, 0.7628], ["O", 0.984, 0.3818, 0.7013], ["O", 0.331, 0.0614, 0.0876]]}, "run_times": ["r²SCAN and HSE06 on the channel's crystal in our DFT code (8 atoms): 296 s on 16 vCPUs (Intel Xeon).", "melt, quench and vibrations of the glass with PET-MAD, 6 runs (116 atoms): 2,376 to 4,167 s each on 4 vCPUs (AMD EPYC).", "r²SCAN relaxation of the glass in our DFT code, 6 runs (116 atoms): 283 to 1,138 s each on 16 vCPUs (AMD EPYC, Intel Xeon).", "levels of the glass in our DFT code, once with HSE06 and twice with dielectric-dependent PBE0, 6 runs (116 atoms): 295 to 1,042 s each on 16 vCPUs (AMD EPYC, Intel Xeon).", "melt and quench of the insulator on the channel with PET-MAD, 10 runs (280 atoms): 1,260 to 12,471 s each on 16 vCPUs (AMD EPYC).", "r²SCAN relaxation of the stack in our DFT code, 10 runs (280 atoms): 520 to 901 s each on 16 vCPUs (AMD EPYC, Intel Xeon)."]}